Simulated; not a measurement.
{"formula": "AgIn2PSe2", "space_group": "I-4m2", "property": "Seebeck coefficient against doping and temperature", "of": {"carriers": "holes"}, "method": {"name": "Boltzmann equation at a constant relaxation time, on r²SCAN's bands with spin–orbit coupling and without rVV10", "program": "The DFT code and BoltzTraP2 26.3.1", "known_error": "In our tests on 18 doped crystals with gaps under 1 eV in r²SCAN, it missed 76 measured coefficients by 24 μV/K in the median, and nine in ten by under 100. Our checks add no k-points between the lines that a note describes, so a value can occasionally be off by several times what they show, above all where many bands cross near an edge, as in a supercell."}, "notes": ["The undoped values hang on the gap, and the coefficient above all on the assumption that electrons and holes have the same relaxation time. At 300 K they hold only for a perfect crystal, since a real one's defects can outnumber so few carriers.", "Each mass is that of one parabolic band with as many holes and the same conductivity or Seebeck coefficient. Those are of the holes alone, and count the undoped crystal's own among them.", "The values without an axis are for grains of all orientations side by side.", "While one sign of carrier conducts, the coefficient depends on how the relaxation time changes with energy, and not on its length. The second set of values has scattering in proportion to the density of states, which in doped crystals missed measurements by more, nearly always falling short, and sometimes had the wrong sign.", "Doping only moves the Fermi level in the static crystal's bands, which is crude at 10²¹ per cm³. Phonon drag and polarons are left out, and whether the crystal can be so doped or so heated isn't calculated.", "The remaining notes are on the crystal's structure and ground state.", "r²SCAN+rVV10 puts Cu's and Ag's filled d levels too high, so such a compound's gap is typically 0.6 to 1.1 eV too narrow, and can close."], "caution": "Some of these results are doubtful; see the notes after them.", "values": {"net_doping_per_cm3": [1e+18, 1e+19, 1e+20, 1e+21], "seebeck_coefficient_microvolt_per_K": {"300 K": [519, 330, 166, 71], "600 K": [20, 437, 271, 126], "900 K": [-128, 145, 327, 162]}, "seebeck_coefficient_with_scattering_by_density_of_states_microvolt_per_K": {"300 K": [340, 174, 83, -1], "600 K": [-310, -184, 140, 55], "900 K": [-161, -231, -103, 96]}, "seebeck_coefficient_by_axis_microvolt_per_K": {"a": {"300 K": [518, 331, 170, 79], "600 K": [42, 447, 280, 135], "900 K": [-111, 177, 338, 170]}, "c": {"300 K": [523, 329, 154, 36], "600 K": [-43, 402, 237, 76], "900 K": [-173, 34, 278, 115]}}, "conductivity_over_relaxation_time_1e18_per_ohm_m_s": {"300 K": [0.04, 0.39, 3.7, 28], "600 K": [0.097, 0.33, 3.1, 25], "900 K": [0.73, 0.54, 2.7, 23]}, "conductivity_over_relaxation_time_by_axis_1e18_per_ohm_m_s": {"a": {"300 K": [0.045, 0.43, 4.1, 34], "600 K": [0.11, 0.39, 3.7, 32], "900 K": [0.8, 0.63, 3.3, 30]}, "c": {"300 K": [0.03, 0.29, 2.8, 16], "600 K": [0.074, 0.22, 2.0, 12], "900 K": [0.59, 0.37, 1.5, 10]}}, "undoped_seebeck_coefficient_microvolt_per_K": {"300 K": -453, "600 K": -216, "900 K": -144}, "undoped_seebeck_coefficient_with_scattering_by_density_of_states_microvolt_per_K": {"300 K": -535, "600 K": -242, "900 K": -150}, "undoped_seebeck_coefficient_by_axis_microvolt_per_K": {"a": {"300 K": -449, "600 K": -207, "900 K": -131}, "c": {"300 K": -463, "600 K": -240, "900 K": -181}}, "undoped_conductivity_over_relaxation_time_1e18_per_ohm_m_s": {"300 K": 0.002, "600 K": 0.16, "900 K": 0.81}, "undoped_conductivity_over_relaxation_time_by_axis_1e18_per_ohm_m_s": {"a": {"300 K": 0.0022, "600 K": 0.17, "900 K": 0.88}, "c": {"300 K": 0.0016, "600 K": 0.13, "900 K": 0.66}}, "undoped_carriers_of_each_sign_per_cm3": {"300 K": 4700000000000000.0, "600 K": 4.6e+17, "900 K": 3e+18}, "fermi_level_below_the_valence_band_top_eV": {"300 K": [-0.07, -0.01, 0.07, 0.21], "600 K": [-0.22, -0.11, 0.02, 0.19], "900 K": [-0.33, -0.24, -0.06, 0.16]}, "conductivity_mass_in_electron_masses": {"300 K": [0.71, 0.73, 0.77, 1.0], "600 K": [0.87, 0.87, 0.9, 1.1], "900 K": [1.0, 1.0, 1.0, 1.2]}, "seebeck_mass_in_electron_masses": {"300 K": [1.2, 1.3, 1.5, 2.4], "600 K": [1.8, 1.8, 1.9, 2.4], "900 K": [2.0, 2.1, 2.1, 2.3]}, "highest_power_factor_over_relaxation_time_1e10_W_per_m_K2_s": {"300 K": 14, "600 K": 40, "900 K": 61}, "doping_at_that_power_factor_per_cm3": {"300 K": 1e+21, "600 K": 1e+21, "900 K": 1e+21}, "seebeck_coefficient_at_that_power_factor_microvolt_per_K": {"300 K": 71, "600 K": 126, "900 K": 162}, "with_a_coefficient_of_at_least_100_microvolt_per_K": {"highest_power_factor_over_relaxation_time_1e10_W_per_m_K2_s": {"300 K": 11}, "doping_at_that_power_factor_per_cm3": {"300 K": 3e+20}, "seebeck_coefficient_at_that_power_factor_microvolt_per_K": {"300 K": 101}}, "gap_of_these_bands_eV": 0.32}, "structure": {"cell": {"a": 4.18, "c": 18.456}, "sites": [["Ag", "2a", 0, 0, 0], ["In", "4e", 0, 0, 0.3289], ["P", "2c", 0, 0.5, 0.25], ["Se", "4f", 0, 0.5, 0.5865]], "relaxed_in": "r²SCAN+rVV10", "starting_structure": "a calculated one, made by putting other elements into a structure from the Materials Project or the Crystallography Open Database and relaxing it with the learned potential PET-OMat"}, "ground_state": {"method": "r²SCAN+rVV10", "program": "dft", "energy_above_hull_meV_per_atom": 16, "magnetic_order": "none"}, "notes_on_the_results": {"notes": ["The undoped crystal's own electrons and holes change the coefficient by 10 μV/K or more up to 10¹⁹ per cm³ at 600 K and up to 10¹⁹ at 900 K, and the second set's often at heavier doping and lower temperature too. Those values, of which some even have their sign reversed, hang on the gap, and on giving electrons and holes the same relaxation time. r²SCAN usually makes a gap too narrow. HSE06 gives these bands a gap of 0.81 eV.", "The bands have a gap of 0.32 eV, against a gap of 0.37 eV without spin–orbit coupling.", "Within 0.3 eV of their top, the valence bands have maxima at Γ (one valley) and at Γ (one valley, 0.06 eV lower).", "The sums count the calculated bands' states within 1.2 eV of the band edges, with BoltzTraP2's limit on the Fermi function's argument (fd._FD_XMAX) set to 60. For the second set, our script finds the mean squared velocity at each energy in bins of 0.005 meV, on up to eight randomly shifted k-meshes.", "BoltzTraP2 interpolated the bands from 377 k-points that symmetry leaves distinct, and misses further points near the edges by about 1 meV. The crystal's lattice planes lie up to 9.2 Å apart, so each k-point near a band edge was put on a line of 12 across the zone, at right angles to those planes. As a check, the sums were repeated with lines of half as many, and with a Fourier series that is smoother from one line to the next, each time with other random shifts. That changes the given tables of Seebeck coefficients and conductivities by 3% or less, with a coefficient's size taken as at least 86 μV/K and at most 500.", "The highest power factor is sought among the dopings of 10¹⁷ to 10²¹ per cm³ that give the coefficient the carriers' own sign, and leave the Fermi level within 0.5 eV of the gap. At 300, 600 and 900 K it is still rising at one of those limits. At 300 K its coefficient is under 100 μV/K in size, so the carriers' own conduction of heat would leave a poor thermoelectric."]}, "run_times": {"this_property": ["r²SCAN single point, 2 runs (6 atoms): 8 s (64 k-points) and 12 s (243 k-points) on 4 vCPUs (AMD EPYC).", "r²SCAN single point with band energies, 3 runs (6 atoms, 144 k-points): from 10 s (bands at 3 k-points) to 20 s (bands at 92 k-points) on 4 vCPUs (AMD EPYC), summing to 41 s.", "r²SCAN+SOC single point with band energies, 3 runs (6 atoms, 147 k-points): from 16 s (bands at 30 k-points) to 25 s (bands at 96 k-points) on 16 vCPUs (AMD EPYC), summing to 63 s.", "r²SCAN+SOC single point with band energies, 2 runs (6 atoms, 147 k-points): 24 s (bands at 15 k-points) and 2.6 min (bands at 217 k-points) on 4 vCPUs.", "BoltzTraP2, band interpolation and Boltzmann transport, 3 runs (6 atoms, 8 bands): from 12 s to 18 s (both of those: 377 irreducible k-points) on 4 vCPUs (AMD EPYC), summing to 45 s.", "BoltzTraP2, band interpolation and search for valleys (6 atoms, 8 bands, 166 irreducible k-points): 10 s on 4 vCPUs (AMD EPYC).", "Together these used 36 vCPU-minutes."]}}